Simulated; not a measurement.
{"formula": "LiLuSn", "space_group": "P6_3mc", "property": "orbital make-up of the electronic states", "method": {"name": "r²SCAN, with Löwdin's projections of the states", "program": "our DFT code", "known_error": "In our tests on 61 crystals, our DFT code and VASP agreed within 0.05 eV on a centre and 1 point on a share nine times in ten, but another choice of orbitals often changes a share by 10 to 60% of itself, and typically moves a centre by 0.1 eV, or by 0.3 for an early metal's d and 0.7 for a metal's p."}, "notes": ["Our DFT code projects the states on free atoms' orbitals, made orthogonal by Löwdin's method, and our own script averages over energy, so counts and shares are approximate.", "A shell's centre is the mean energy of the middle 80% of its filled states, over all its element's atoms, and its marks are the means around their 10% and 90% points. Its count includes its share of the bonds, so a formally empty shell has one too.", "Energies are from the Fermi level, and states are counted down to −12 eV, or −17 for Lu 5d, Sn 5s and Sn 5p. A shell may have gaps between its marks, so its centre is a mean and needn't be a level. Weight in a distant band can pull a mark far out, and the centre too.", "Densities of states are of both spins, and are converged to about 5%, except beside narrow peaks and in dips. Those at the Fermi level are averaged over about 0.1 eV, so beside a steep edge they take in its tail.", "The rest of the states lies in shells that aren't named, such as most elements' outer s, or in no orbital, as between the atoms. Most metals' empty p shells aren't projected on, so their neighbours' counts and shares take in part of that weight.", "The d shell of Lu is wide enough to take in part of the neighbours' states, so its weight in the filled states and at the Fermi level can be too high.", "r²SCAN puts Lu's filled 4f levels too high, so their centre is too shallow.", "These states are calculated without spin–orbit coupling, which would split Lu 4f and Sn 5p."], "structure": {"cell": {"a": 9.233, "c": 7.092}, "sites": [["Li", "2b", "1/3", "2/3", 0], ["Li", "6c", 0.1668, 0.8332, 0.3886], ["Lu", "2a", 0, 0, 0.1773], ["Lu", "6c", 0.489, 0.511, 0.6837], ["Sn", "2b", "1/3", "2/3", 0.4199], ["Sn", "6c", 0.1667, 0.8333, 0.9455]], "relaxed_in": "r²SCAN", "starting_structure": "a calculated one from the Materials Project"}, "values": {"filled_shells": {"Lu 5d": {"electrons_per_atom": 2.1, "centre_eV": -2.12, "lower_mark_eV": -6.6, "upper_mark_eV": -0.5}, "Lu 4f": {"electrons_per_atom": 14.0, "centre_eV": -5.43, "lower_mark_eV": -5.5, "upper_mark_eV": -5.4}, "Sn 5s": {"electrons_per_atom": 1.3, "centre_eV": -7.49, "lower_mark_eV": -8.3, "upper_mark_eV": -5.5}, "Sn 5p": {"electrons_per_atom": 3.5, "centre_eV": -2.03, "lower_mark_eV": -3.7, "upper_mark_eV": -0.8}}, "states_at_the_fermi_level_per_eV_per_atom": 0.17, "mean_states_per_eV_per_atom_in_ranges_from_the_fermi_level": {"−1.5 to 0 eV": 0.49, "−0.3 to 0 eV": 0.17, "0 to 0.3 eV": 0.18, "0 to 1.5 eV": 0.33}, "shares_at_the_fermi_level_percent": {"Lu 5d": 74, "Sn 5p": 18, "Sn 5s": 1, "the rest": 7}, "states_at_the_fermi_level_per_eV_per_atom_of_its_element": {"Lu 5d": 0.38, "Lu 4f": 0.0, "Sn 5s": 0.003, "Sn 5p": 0.09}}, "ground_state": {"method": "r²SCAN", "program": "our DFT code", "energy_above_hull_meV_per_atom": 0, "magnetic_order": "none"}, "notes_on_the_results": {"notes": ["Within 1.5 eV of the Fermi level the density of states, per eV and atom and averaged over about 0.1 eV, is highest (1.04) at the lower end of that range. Within 1.5 eV of the Fermi level it is lowest (0.16) at +0.05 eV."]}, "run_times": {"this_property": ["Our DFT code, r²SCAN single point with density of states (24 atoms, 5×5×5 k-mesh, 810-point k-mesh for the density of states): 2.4 min on 16 vCPUs (AMD EPYC)."]}}